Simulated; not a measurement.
{"property": "adsorption energy", "adsorbate": "TiCl4", "adsorbate_name": "titanium tetrachloride", "adsorbate_formula": "Cl4Ti", "surface": "a free monolayer of WS₂", "series": ["Adsorption of compounds of Ti on a free monolayer of WS₂, changing the ligands", "Adsorption of the compounds MCl4 on a free monolayer of WS₂, changing the central atom M", "Adsorption of TiCl4 on layered materials, changing the material"], "definition": "The energy of the slab with one adsorbate, less those of the relaxed clean slab and the free adsorbate, so that a negative one means binding. It has no zero-point, thermal or spin–orbit term.", "method": "Plane-wave PAW DFT, with a dipole correction and Gaussian smearing of 0.01 eV, extrapolated to none. r²SCAN+rVV10 relaxed the slabs at a cutoff of 570 eV with a shifted 2×2 mesh. rev-vdW-DF2, RPBE-D3, HSE06-D3 and ωB97M-V are self-consistent single points on those structures, at 510 eV (570 for ωB97M-V). D3 is the dftd3 library's, with zero damping for RPBE and Becke–Johnson damping for HSE06. The free adsorbate is in a box, at Γ. The DFT code's cutoffs are the middle of a smooth edge, and its single points have its search for lower electronic states. The slab's runs have no spin, and that with the adsorbate was tested for a magnetic state.", "slab": "The sheet has the bulk crystal's lattice, and one atom is held so that it can't drift. Its cell has 32 S and 16 W, and one adsorbate on one side, which is 0.72 per nm².", "search": "The learned potential PET-MAD with D3 and another learned potential proposed poses from 208 starts and 48 further moves. DFT took a few steps in 10 trials, and went on to relax 4. The search was for the whole molecule, and didn't look for its reactions, whose products may lie much lower. Starts were put in contact, so a barrier may lie between the gas and a structure here.", "known_errors": "Against 9 measured energies of hydrocarbons, N₂ and CO on graphite or graphene, r²SCAN+rVV10 passed our check. It missed them by 0.01 eV on average (3% of their mean), and changes between like cases by 0.02 eV (7%). The other methods' errors in the energies were 6% in rev-vdW-DF2 and 6% in RPBE-D3. None of those adsorbates had Cl or Ti, so this case counts as unchecked. In 76 adsorptions of molecules on silicon and, less often, its oxide and nitride, mostly weak ones, the mean differences from our values corrected to CCSD(T) were 8% (0.05 eV) for r²SCAN+rVV10, 10% for rev-vdW-DF2, 12% for ωB97M-V, 15% for RPBE-D3 and 17% for HSE06-D3. In 70 random cases, two searches that were at least as thorough as this one differed by over 0.05 eV in five (by up to 1.2 eV, or about 50%), and in a sixth only one of them found a minimum with the molecule whole. So a lower structure is missed in a few per cent or more. In 25 cases, 1.3 to 2 times the area moved the energy by 0.02 eV on average (1%), and 0.19 at most. In 27 cases on nine crystalline faces, a slab half as thick again moved it by 0.01 eV on average (1%) and 0.08 at most, but on rutile TiO₂(110) the thickness moved it by up to 0.3 eV (12%).", "adsorption_energy_eV": {"r²SCAN+rVV10": -0.41, "rev-vdW-DF2": -0.4, "RPBE-D3": -0.5, "HSE06-D3": -0.74, "ωB97M-V": -0.51}, "agreement": "The 5 functionals agree on the sign. They span 0.34 eV, or 83% of r²SCAN+rVV10's value.", "in_r²SCAN+rVV10": {"geometry": {"about": "A bond here is a distance within 0.4 Å of the sum of two covalent radii, or 0.3 Å with H.", "binding": "No atom of it is within bonding distance of the surface, and it has no ordinary hydrogen bond.", "pair_that_comes_nearest_to_a_bond_ang": {"adsorbate Ti to surface S": 3.93}, "height_of_its_lowest_Cl_over_the_outermost_S_ang": 3.23, "its_most_changed_bonds_free_and_adsorbed_ang": {"Ti–Cl": [[2.172, 2.175], [2.172, 2.175], [2.172, 2.175], [2.172, 2.171]]}, "largest_move_in_the_slab_but_for_H_ang": {"S": 0.01}, "shortest_distance_to_its_periodic_images_ang": 9.12}, "parts_of_the_energy_eV": {"straining_the_slab": 0.0, "straining_the_adsorbate": 0.0, "joining_the_two_in_those_shapes": -0.41}, "rVV10's_term_within_the_whole_eV": -0.32, "bader_charges_e": {"net_on_the_adsorbate's_atoms": -0.01}, "dipole_of_the_free_adsorbate_debye": 0.0, "shift_of_the_vacuum_level_on_adsorption_eV": 0.0, "vibrations": {"about": "Harmonic and unscaled. The slab is fixed. Modes against the surface are rough, and those under 100 cm⁻¹ aren't listed.", "free_per_cm": [505, 502, 502, 384, 133, 133, 133, 113, 113], "adsorbed_per_cm": [501, 496, 496, 382, 136, 136, 129, 116, 116], "change_of_zero_point_energy_on_adsorption_eV": 0.01}, "structure": {"about": "In Å, from the slab's nearest atom, with z along the outward normal.", "cell_ang": [[12.682, 0.0, 0.0], [-6.341, 10.983, 0.0], [0.0, 0.0, 24.0]], "adsorbate": ["Ti 1.57 2.75 3.93", "Cl -0.21 3.78 3.23", "Cl 3.36 3.78 3.23", "Cl 1.57 0.69 3.23", "Cl 1.57 2.75 6.10"], "nearest_atoms_of_the_slab": ["S 0.00 0.00 0.00", "S -1.58 2.75 0.00", "S 0.00 5.50 0.00", "S 3.17 5.50 0.00", "S 4.76 2.75 0.00", "S 3.18 0.00 0.00", "S 1.59 2.75 0.00", "S -3.17 5.49 0.00", "S 1.59 -2.74 0.00", "S 6.34 5.49 0.00"]}}, "orbital_levels_from_the_vacuum_eV": {"about": "A thin slab's edges differ from a thick crystal's, and may be those of either face. An empty level within 1.2 eV of the vacuum is left out.", "r²SCAN+rVV10": {"clean_slab_over_the_whole_zone": {"highest_filled": -5.95, "lowest_empty": -3.98}, "free_adsorbate": {"highest_filled": -8.6, "lowest_empty": -4.53}, "clean_slab_on_the_mesh": {"highest_filled": -6.01, "lowest_empty": -3.9}, "with_the_adsorbate_on_the_mesh": {"highest_filled": -6.0, "lowest_empty": -4.56, "shares_of_those_on_the_adsorbate": [0.01, 0.99]}}, "HSE06": {"clean_slab_over_the_whole_zone": {"highest_filled": -6.12, "lowest_empty": -3.79}, "free_adsorbate": {"highest_filled": -9.23, "lowest_empty": -4.11}, "clean_slab_on_the_mesh": {"highest_filled": -6.19, "lowest_empty": -3.69}, "with_the_adsorbate_on_the_mesh": {"highest_filled": -6.2, "lowest_empty": -4.12, "shares_of_those_on_the_adsorbate": [0.0, 0.99]}}}, "runs_below": "They are those on the slab with its adsorbate, and any that ran out of memory. The references' had like inputs, and are left out with their warnings. The first steps were stopped after six on purpose, which the DFT code can call a failure.", "run_times": ["relaxations with a learned potential, and not DFT (53 atoms): 21 s on one shared H100.", "search for poses with the learned potential PET-MAD-S 1.6.0 and D3 (53 atoms): 298 s on 16 vCPUs (Intel Xeon).", "r²SCAN+rVV10 first steps from several poses in the DFT code, 3 runs (53 atoms): 380 to 723 s each on 8 vCPUs (AMD EPYC).", "r²SCAN+rVV10 relaxation, 2 runs (53 atoms): 45 to 53 s each on 8 vCPUs (AMD EPYC).", "r²SCAN+rVV10 forces at displaced structures, for vibrations, in the DFT code (53 atoms): 844 s on 8 vCPUs (AMD EPYC).", "r²SCAN+rVV10 single point, 2 runs (53 atoms): 193 to 299 s each on 8 vCPUs (AMD EPYC).", "rev-vdW-DF2 and RPBE single points (53 atoms): 50 s on 8 vCPUs (AMD EPYC).", "HSE06 single point (53 atoms): 15 s on one H200.", "ωB97M-V single point (53 atoms): 34 s on one H200."]}